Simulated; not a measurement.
{"formula": "Sc3Ag4", "space_group": "I4/mmm", "property": "electric field gradients and quadrupole couplings", "method": {"name": "r²SCAN", "program": "dft", "known_error": "In our tests on 74 crystals, none a known magnet or with a U, 83 quadrupole couplings lay typically 10% from the measured ones, but small ones can be far off, and in four salts with nearly degenerate d orbitals Fe's Mössbauer splittings were mostly 1.6 to 3 times too large."}, "notes": ["The gradients are for atoms at rest. Vzz is the tensor's principal value of largest size. A coupling is the size of eQVzz/h, for the isotope's tabulated quadrupole moment Q (Stone, IAEA, INDC(NDS)-0833, 2021). A site's number counts its element's sites in the structure's order.", "The gradients are those of the magnetic state, whose order, uneven filling of the orbitals or slight distortion can give a site a gradient or an asymmetry that the structure's symmetry forbids. Where it makes a site's atoms differ, the largest is given. An NQR line leaves out the hyperfine field of that order, which would split it.", "The remaining notes are on the crystal's structure and ground state.", "r²SCAN can give a metal moments that are too large, or that the real one lacks, and can choose the wrong order."], "caution": "Some of these results are doubtful; see the notes after them.", "values": {"sites": {"Sc1": {"Vzz_1e21_V_per_m2": 0.93, "asymmetry": 0.0, "Vzz_axis": "along c (towards a neighbouring Ag)", "isotope": "45Sc", "quadrupole_coupling_size_MHz": 4.93, "highest_NQR_line_MHz": 1.06}, "Sc2": {"Vzz_1e21_V_per_m2": 0.96, "asymmetry": 0.0, "Vzz_axis": "along c (towards a neighbouring Ag)", "isotope": "45Sc", "quadrupole_coupling_size_MHz": 5.1, "highest_NQR_line_MHz": 1.09}, "Ag1": {"Vzz_1e21_V_per_m2": -5.53, "asymmetry": 0.0}, "Ag2": {"Vzz_1e21_V_per_m2": -4.04, "asymmetry": 0.0}}}, "structure": {"cell": {"a": 3.534, "c": 21.85}, "sites": [["Sc", "2a", 0, 0, 0], ["Sc", "4e", 0, 0, 0.2965], ["Ag", "4e", 0, 0, 0.1373], ["Ag", "4e", 0, 0, 0.4322]], "relaxed_in": "r²SCAN", "starting_structure": "a calculated one from the Alexandria database"}, "ground_state": {"method": "r²SCAN", "program": "dft", "energy_above_hull_meV_per_atom": 28, "magnetic_order": "antiferromagnetic"}, "notes_on_the_results": {"notes": ["At Ag1 and Ag2, a coarser mesh of k-points may change the gradient by up to a quarter, or by 0.04 × 10²¹ V/m² where it is small."]}, "run_times": {"this_property": ["r²SCAN single point with electric field gradients, 2 runs (14 atoms, spin-polarised): 54 s (392 k-points) and 83 s (676 k-points) on 16 vCPUs (AMD EPYC)."]}}